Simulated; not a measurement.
{"property": "local vibrational modes of a defect", "host": "bulk 2H-MoS₂", "formula": "MoS2", "defect": "Cl on a site of S paired with an interstitial H", "symbol": "Cl_S–H_i", "charge": "-1", "space_group_of_the_host": "P6_3/mmc", "series": ["Local modes of an interstitial H paired with another defect, in bulk 2H-MoS₂", "Local modes of Cl_S–H_i in bulk 2H-MoS₂, by charge", "Local modes of Cl_S–H_i(-1) across hosts"], "method": "Every value is calculated by DFT, and not measured, in the plane-wave PAW program VASP 6.6.1, and is in the meta-GGA r²SCAN unless it's under another method's name. The cell has 120 sites, on the measured lattice (Physical Review B 65, 0921051, 2002), with one mean-value k-point, a cutoff of 500 eV and the PAW files Cl_GW, H_GW, Mo_sv_GW and S_GW. Its charge has a uniform background, and its forces no correction for that. Each run began with a rough one in PBEsol, from neutral atoms, whose mismatch in charge can set off a BRMIX warning there. The form and spin that it starts from were the lowest at this charge in HSE06, in a search of many sites, shapes and spins in our DFT code, on an earlier build, in which this charge is stable for some Fermi levels. That leaves out states whose carrier spreads into the host's bands. Such a search misses a lower form in about 4% of cases. r²SCAN relaxed that start, and moved the light atom (H#1) by ±0.02 Å along three axes. The other force constants began as the perfect supercell's in r²SCAN, with guessed springs for new bonds. Those that a local mode needs were then calculated, by further moves along it, until at least 95% of it lay along calculated moves. That analysis is by our own code. To compare methods, r²SCAN, the screened hybrid HSE06 and the GGAs PBEsol and RPBE were each set to relax the defect in a cell of 72 sites with one k-point, and to move it there along the highest of those modes, up to three (only the highest of a degenerate set), allowing for a small change in their shape. All keep that one lattice. Each method's own would change its values. There is no dispersion term, spin–orbit coupling, temperature or zero-point expansion of the lattice.", "lab_check": "For modes of H, r²SCAN passed a check against 43 measured lines, mostly stretches, in Si, Ge, III–V and II–VI compounds and oxides. Taking the anharmonic fundamental where one is given, it was 3.3% off on average and 12% at worst, and its changes between defects in one host were 15% off, with the right sign in all 61 that were over 3%. Ten of those stretches have only a harmonic value, which was 5% too high on average. With the same anharmonic shifts, HSE06 was about 4% off (mostly too high), PBEsol 6% (mostly too low) and RPBE 3%. Over both H and heavier atoms, 45 isotope shifts were 4.6% off. Most of the measured lines were read in abstracts, reviews and tables, and no mode in a gap of the host's bands was among them.", "known_error": "Most defects' modes in such crystals differ by under 3% between this cell and a smaller one. But among those for which the smaller was given up, as here, they differed by up to 15%, and no cell larger than this one was tried. Harder PAW files at 950 eV changed 115 defects' modes by 0.5% on average and 7% at most. Moving every atom changed three defects' by at most 0.2%. A mode near a band's edge can count as local in one cell and not in another, and one can be missed if it's weakly localised, above all in a gap, or if it lies mostly on a displaced neighbour. Under 1,000 cm⁻¹ HSE06's values, which come from its forces, are now and then rough. ", "definitions": "A local mode here lies outside the perfect crystal's phonon bands (over 1% above their top, or in a gap and 2.5% clear of them), and has at least 30% of its kinetic energy on the light atoms and their neighbours. The defect's other atoms may have modes of their own, which are given apart, and only where they were calculated and lie over 2% above the bands. The point group is that of the atoms within about 3 Å of the defect, to 0.05 Å. Modes that it makes degenerate are given as one, at their mean, since the cell's shape and its k-points can split them, and can lower the point group too. Wavenumbers are harmonic unless they're called anharmonic, and are for each element's commonest isotope. Whether a mode shows in infrared absorption or Raman scattering isn't calculated. A light atom's force constants and own wavenumbers are with every other atom held, along its three principal axes, and aren't lines of a spectrum. Its quartiles are those of the wavenumbers among which its kinetic energy along that axis is shared once all atoms move. Inside the host's bands these are rough, since they rest mostly on the perfect crystal's force constants, and are no sharp lines. A small v is a vacancy.", "notes": ["A smaller cell, of 72 sites, was tried first and given up. A light atom's bond came out 0.7% off the search's."], "structure_in_r²SCAN": {"shape": "One Cl lies 0.79 Å from a 3-fold site of S, with 1 H at 2.08 Å, 3 Mo at 2.53 to 3.22 Å and 7 S at 2.88 to 3.24 Å. One H lies between the sites, with 2 Mo at 1.79 to 1.82 Å and 1 Cl at 2.08 Å. Those two atoms are 2.08 Å apart.", "point_group": "Cs", "atoms_Å": {"H#1": "0.000 0.000 0.000", "Mo#2": "0.752 1.380 0.863", "Mo#3": "-0.820 -1.377 0.854", "Cl#4": "1.234 -0.754 -1.498", "Mo#5": "2.430 -1.424 0.629"}, "largest_force_left_eV/Å": 0.007}, "electrons_in_r²SCAN": {"net_spin_μB": 1, "moments_in_the_atoms'_spheres_μB": {"Mo#2": 0.37, "Mo#3": 0.43, "Mo#5": 0.05}, "least_gap_within_one_spin_at_the_k_point_eV": 0.62, "energies_of_other_net_spins_above_it_unrelaxed_with_72_sites_and_one_k_point_eV": {"3 μB": 1.22}}, "top_of_the_host's_phonon_bands_in_r²SCAN": "476 cm⁻¹, from the force constants of a perfect cell of 120 sites. Those lack the long-range field of the longest longitudinal optical waves, which may lie higher, or in a gap. Without that field a gap among the optical bands can also close, and a mode in it then isn't listed.", "local_modes": [{"r²SCAN_wavenumber_cm⁻¹": 1340, "degeneracy": 1, "lies": "182% above the host's phonon bands", "motion": "It mainly stretches Mo#2–H#1.", "shares_of_its_kinetic_energy": {"H#1": 0.99}, "moves_for_a_longest_of_1": {"H#1": "-0.42 -0.85 -0.33"}, "changes_of_bonds_with_those_moves": {"H#1–Mo#2": 0.99, "H#1–Mo#3": -0.68, "H#1–Cl#4": -0.3}, "direction_of_H#1's_move": "71° from the c axis", "isotopes_in_r²SCAN": [{"change": "D in place of H at H#1", "wavenumber_cm⁻¹": 955, "shift_cm⁻¹": -385.3, "ratio_of_H's_to_D's": 1.403}], "by_method_with_72_sites_and_one_k_point_cm⁻¹": {"r²SCAN": 1312, "HSE06": 1307, "PBEsol": 1275, "RPBE": 1297}, "methods'_range_as_%_of_their_mean": 2.9}, {"r²SCAN_wavenumber_cm⁻¹": 1201, "degeneracy": 1, "lies": "152% above the host's phonon bands", "shares_of_its_kinetic_energy": {"H#1": 0.99}, "moves_for_a_longest_of_1": {"H#1": "0.22 0.25 -0.94"}, "changes_of_bonds_with_those_moves": {"H#1–Mo#2": 0.17, "H#1–Mo#3": 0.74, "H#1–Cl#4": -0.73}, "direction_of_H#1's_move": "20° from the c axis", "isotopes_in_r²SCAN": [{"change": "D in place of H at H#1", "wavenumber_cm⁻¹": 855, "shift_cm⁻¹": -345.5, "ratio_of_H's_to_D's": 1.404}], "by_method_with_72_sites_and_one_k_point_cm⁻¹": {"r²SCAN": 1217, "HSE06": 1235, "PBEsol": 1176, "RPBE": 1192}, "methods'_range_as_%_of_their_mean": 4.9}, {"r²SCAN_wavenumber_cm⁻¹": 808, "degeneracy": 1, "lies": "70% above the host's phonon bands", "shares_of_its_kinetic_energy": {"H#1": 0.97}, "moves_for_a_longest_of_1": {"H#1": "-0.88 0.47 -0.09"}, "changes_of_bonds_with_those_moves": {"H#1–Cl#4": 0.65}, "direction_of_H#1's_move": "85° from the c axis", "isotopes_in_r²SCAN": [{"change": "D in place of H at H#1", "wavenumber_cm⁻¹": 580, "shift_cm⁻¹": -228.3, "ratio_of_H's_to_D's": 1.394}], "by_method_with_72_sites_and_one_k_point_cm⁻¹": {"r²SCAN": 811, "HSE06": 829, "PBEsol": 768, "RPBE": 767}, "methods'_range_as_%_of_their_mean": 7.8}, {"r²SCAN_wavenumber_cm⁻¹": 263, "degeneracy": 1, "lies": "in the gap between the host's phonon bands, from 241 to 287 cm⁻¹", "motion": "It's mostly a motion of other atoms, with under a tenth of its kinetic energy on H#1.", "shares_of_its_kinetic_energy": {"Cl#4": 0.61, "Mo#5": 0.09, "Mo#2": 0.02}, "moves_for_a_longest_of_1": {"H#1": "0.33 -0.17 -0.06", "Mo#2": "0.00 0.11 0.01", "Mo#3": "-0.09 -0.05 0.00", "Cl#4": "-0.35 0.21 -0.91", "Mo#5": "0.16 -0.09 0.13"}, "changes_of_bonds_with_those_moves": {"H#1–Mo#2": 0.11, "H#1–Mo#3": 0.14}, "isotopes_in_r²SCAN": [{"change": "³⁷Cl in place of ³⁵Cl at Cl#4", "wavenumber_cm⁻¹": 259, "shift_cm⁻¹": -4.3}]}], "light_atoms_in_r²SCAN": [{"atom": "H#1", "neighbours_Å": {"Mo#2": 1.794, "Mo#3": 1.816, "Cl#4": 2.083}, "principal_axes": [{"axis": "0.42 0.85 0.33", "force_constant_eV/Å²": 6.57, "own_wavenumber_cm⁻¹": 1331, "quartiles_cm⁻¹": [1340, 1340, 1340]}, {"axis": "0.22 0.26 -0.94", "force_constant_eV/Å²": 5.28, "own_wavenumber_cm⁻¹": 1193, "quartiles_cm⁻¹": [1200, 1200, 1200]}, {"axis": "0.88 -0.47 0.08", "force_constant_eV/Å²": 2.36, "own_wavenumber_cm⁻¹": 799, "quartiles_cm⁻¹": [810, 810, 810]}], "harmonic_zero_point_energy_saved_by_D_meV": 60}], "bonds_by_method_with_72_sites_and_one_k_point_Å": {"mean from H#1 to Mo#2 and Mo#3": {"r²SCAN": 1.807, "HSE06": 1.812, "PBEsol": 1.83, "RPBE": 1.82}}, "host_crystal": {"primitive_cell_Å": ["3.1690 0.0000 0.0000", "-1.5845 2.7444 0.0000", "0.0000 0.0000 12.3240"], "supercell_matrices": {"120 sites": [[4, 0, 0], [0, -1, -1], [3, 5, 0]], "72 sites": [[2, 4, 0], [2, -2, 0], [-1, 0, -1]]}}, "run_times": ["r²SCAN relaxation, force constants and local modes, in VASP, in the small cell (73 atoms): 8,938 s on 16 vCPUs (Intel Xeon).", "r²SCAN relaxation, force constants and local modes, in VASP, in the main cell (121 atoms): 9,967 s on 32 vCPUs (AMD EPYC).", "r²SCAN relaxation and displacements, in VASP, in the small cell (73 atoms): 3,542 s on 16 vCPUs (Intel Xeon).", "HSE06 relaxation and displacements, in VASP, in the small cell (73 atoms): 21,635 s on 32 vCPUs (AMD EPYC).", "PBEsol relaxation and displacements, in VASP, in the small cell (73 atoms): 1,084 s on 16 vCPUs (AMD EPYC).", "RPBE relaxation and displacements, in VASP, in the small cell (73 atoms): 2,136 s on 16 vCPUs (AMD EPYC).", "r²SCAN single point at another spin, in VASP, in the small cell (73 atoms): 289 s on 16 vCPUs (AMD EPYC)."]}